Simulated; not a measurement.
{"formula": "Na3Pb2NbSe6", "space_group": "C2/m", "property": "electric field gradients and quadrupole couplings", "method": {"name": "r²SCAN+rVV10", "program": "dft", "known_error": "In our tests on 74 crystals, 83 quadrupole couplings of various elements lay typically 10% from the measured ones, and within 25% four times in five, though small ones can be far off."}, "notes": ["The gradients are for atoms at rest. Vzz is the tensor's principal value of largest size. A coupling is the size of eQVzz/h, for the isotope's tabulated quadrupole moment Q (Stone, IAEA, INDC(NDS)-0833, 2021). A site's number counts its element's sites in the structure's order.", "Spin–orbit coupling is left out, which can move the gradients at and beside Pb. In our tests it moved some heavy elements' by next to nothing, and Bi's in Bi₂Se₃ by over half.", "We haven't compared a gradient at Pb with measurement, so the known error doesn't cover it.", "The remaining notes are on the crystal's structure and ground state.", "Without spin–orbit coupling, the gap in r²SCAN+rVV10 of a compound of Pb, Bi or Po can be far wider than the real one, as it is in PbTe and Bi₂Te₃."], "caution": "Some of these results are doubtful; see the notes after them.", "values": {"sites": {"Na1": {"Vzz_1e21_V_per_m2": 0.97, "asymmetry": 0.17, "Vzz_axis": "at 88° to its shortest bond (to Se)", "isotope": "23Na", "quadrupole_coupling_size_MHz": 2.43, "highest_NQR_line_MHz": 1.22}, "Na2": {"Vzz_1e21_V_per_m2": -0.42, "asymmetry": 0.41, "Vzz_axis": "towards a neighbouring Se", "isotope": "23Na", "quadrupole_coupling_size_MHz": 1.06, "highest_NQR_line_MHz": 0.547}, "Pb": {"Vzz_1e21_V_per_m2": 2.2, "asymmetry": 0.35}, "Nb": {"Vzz_1e21_V_per_m2": -1.77, "asymmetry": 0.04, "isotope": "93Nb", "quadrupole_coupling_size_MHz": 13.7, "highest_NQR_line_MHz": 2.28}, "Se1": {"Vzz_1e21_V_per_m2": -4.32, "asymmetry": 0.56}, "Se2": {"Vzz_1e21_V_per_m2": -2.61, "asymmetry": 0.87}}}, "structure": {"cell": {"a": 7.246, "b": 12.537, "c": 7.097, "beta": 110.3}, "sites": [["Na", "2a", 0, 0, 0], ["Na", "4g", 0, 0.3234, 0], ["Pb", "4h", 0, 0.165, 0.5], ["Nb", "2d", 0, 0.5, 0.5], ["Se", "4i", 0.2854, 0, 0.7298], ["Se", "8j", 0.225, 0.3519, 0.7313]], "relaxed_in": "r²SCAN+rVV10", "starting_structure": "a calculated one from the Alexandria database"}, "ground_state": {"method": "r²SCAN+rVV10", "program": "dft", "energy_above_hull_meV_per_atom": 11, "magnetic_order": "none"}, "notes_on_the_results": {"notes": ["Where the asymmetry is near 1, Vzz's sign and axis say little."]}, "run_times": {"this_property": ["r²SCAN+rVV10 single point with electric field gradients (12 atoms, 150 k-points): 7 s on 16 vCPUs (AMD EPYC)."]}}